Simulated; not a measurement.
{"formula": "ZrCo4Sn6", "space_group": "I-42m", "property": "Bader charges", "method": {"name": "r²SCAN, with Bader's analysis of the density", "program": "our DFT code", "known_error": "In our tests on over 100 crystals, our DFT code's and VASP's mean charges of an element differed by 0.01 e in the median, and by about 0.3 e at most, in perchlorates, where our DFT code's match a calculation with all the electrons."}, "notes": ["Sites are numbered by element in the order of the structure's list, and are given only where an element's atoms differ by 0.05 e or more.", "A Bader charge is not an oxidation state: in a salt it's usually smaller, and in an alloy it also counts how the atoms share the space.", "Our own script averages the atoms' charges, and gives any maximum of the density on a bond between two like atoms of a non-metal or metalloid to those atoms.", "Electrons between the atoms, as in an electride, count as an atom's unless the density has a maximum there.", "The values leave out spin–orbit coupling.", "The remaining notes are on the crystal's structure and ground state.", "r²SCAN puts the magnetic metals Cr, Fe and Co too low in energy beside many of their compounds, so one that has been made can seem unstable, most of all where that element is among its competing phases. r²SCAN puts grey tin, the reference for Sn, about 0.1 eV per atom too far below white tin, the metal (against the real difference in Mehl et al., arXiv:2010.07168). So a metal's formation energy can be about 0.1 eV too high for each Sn atom, as our fit to measured intermetallics also finds, with a wide scatter. That changes its energy above the hull only where elemental Sn is a competing phase."], "caution": "The crystal's structure or ground state is in some doubt; see the notes after the results.", "values": {"mean_charges_e": {"Zr": 1.46, "Co": -0.54, "Sn": 0.11}, "charges_of_unlike_sites_e": {"Sn1": 0.15, "Sn2": 0.09}, "mean_basin_volumes_Å3": {"Zr": 16.6, "Co": 14.1, "Sn": 21.5}}, "structure": {"cell": {"a": 6.578, "c": 9.327}, "sites": [["Zr", "2a", 0, 0, 0], ["Co", "8i", 0.1813, 0.1813, 0.4301], ["Sn", "4c", 0, 0.5, 0], ["Sn", "8i", 0.1646, 0.1646, 0.712]], "relaxed_in": "r²SCAN", "starting_structure": "a calculated one from the Alexandria database"}, "ground_state": {"method": "r²SCAN", "program": "our DFT code", "energy_above_hull_meV_per_atom": 131, "magnetic_order": "ferromagnetic"}, "notes_on_the_results": {"notes": ["The remaining notes are on the crystal's structure and ground state.", "DFT often gives a metal weak moments that the real one lacks, so this one's may not be real."]}, "run_times": {"this_property": ["Our DFT code, r²SCAN single point with Bader charges (11 atoms, 432 k-points, spin-polarised): 52 s on 16 vCPUs (AMD EPYC)."]}}